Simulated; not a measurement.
{"material": "amorphous Ga₁₇Se₈₃", "family": "selector and phase-change alloys", "design": {"base": "Se", "second": "Ga", "second_percent": 17, "third": null, "third_percent": 0, "fourth": null, "fourth_percent": 0}, "nominal_atomic_percent": {"Ga": 17.0, "Se": 83.0}, "method": "One cell of this glass, which learned potentials quenched from the melt and DFT then relaxed. One cell's values scatter about the glass's. The melts were cooled under a load, which was chosen to bring six trial glasses near their measured densities. So fast a quench leaves more disorder than a real glass has, and the composition may really crystallise or unmix. VASP then calculated the cells in r²SCAN+rVV10 at one k-point, without spin. A cell counts as relaxed if no force is over 0.15 eV/Å. A learned potential proposes how the ions follow a strain or a field, and directions in which it slides are pinned. That can leave one cell's modulus a fifth too high. The moduli are Voigt's averages, an upper bound. Neighbours are counted within 0.4 Å of the sum of their covalent radii but not across four-membered rings, and their means are over the atoms. The mean bond length averages each kind of bond's median. The formation energy is from the elements' crystals and molecules, whose runs had their own cutoff and k-meshes, with no correction. The electrons' responses are plain r²SCAN's. The spectrum is of independent electrons on a finer mesh, with the empty bands raised by HSE06's shift. Tauc's line is fitted where α is 100,000 to 400,000 per cm. The index is at 1550 nm, from that spectrum alone. The index leaves out the defects' absorption, below the Tauc gap or under 0.25 eV in r²SCAN. A nearly gapless cell's index can be a fifth from the others'.", "check_against_measurements": {"summary": "Against measurements on chalcogenide films and glasses, this method's mean error, and its root-mean-square error in a change, were: density 3% low and 4% (32 cases, and 1 with no value); Young's modulus 14% low and 20% (32 cases); index 7% high and 11% (18 cases); dielectric constant κ 4% high and 24% (8 cases, and 2 with no value); Tauc gap 22% low and 29% (27 cases). Over amorphous materials of all sorts, they were 1% high and 2% for 50 bond lengths, and 1% high and 13% for 53 coordination numbers. Between like materials the Tauc gap did no better than predicting no change. There were too few cases to judge dielectric constant κ. No formation energy or thermal conductivity was compared.", "properties": {"density": {"bar": "met", "least_change_taken_as_resolved": "10%"}, "Young's modulus": {"bar": "missed, with an error in a change of 20%, against a bar of 13% and 44% for predicting no change", "least_change_taken_as_resolved": "22%"}, "refractive index": {"bar": "missed, with an error in a change of 11%, against a bar of 3.5% and 22% for predicting no change", "least_change_taken_as_resolved": "13%"}, "mean bond length": {"bar": "missed, with an error in a change of 2.7% among films, against a bar of 2% and 22% for predicting no change", "least_change_taken_as_resolved": "4%"}, "mean coordination number": {"bar": "missed, with an error in a change of 13% (15% among films), against a bar of 10% and 69% for predicting no change", "least_change_taken_as_resolved": "17%"}}, "failed": {"Tauc gap, between like materials": "an error in a change of 29%, against a bar of 9% and 24% for predicting no change"}}, "atoms_in_the_cell": {"Ga": 18, "Se": 85}, "density_g_per_cm3": 4.403, "youngs_modulus_gpa": 18.738, "mean_coordination": 2.485, "mean_bond_length_angstrom": 2.398, "formation_energy_ev_per_atom": -0.197, "bulk_modulus_gpa": 13.749, "shear_modulus_gpa": 7.36, "failures": [], "structure_from_the_learned_potential": {"cubic_cell_side_angstrom": 14.363, "positions_angstrom": {"Ga": [[14.168, 13.173, 5.908], [10.644, 10.184, 11.951], [7.01, 0.449, 6.645], [4.489, 8.162, 10.026], [12.912, 11.457, 3.646], [1.536, 10.639, 3.317], [10.873, 9.595, 8.268], [4.935, 11.976, 8.847], [4.841, 10.774, 1.949], [10.322, 12.692, 9.588], [7.46, 10.087, 10.648], [4.354, 10.941, 5.539], [5.512, 8.054, 4.491], [3.241, 14.337, 6.509], [4.815, 2.687, 6.526], [8.409, 2.85, 5.458], [7.594, 5.87, 3.468], [4.821, 4.402, 3.471]], "Se": [[6.615, 1.745, 12.568], [8.979, 11.578, 13.058], [9.296, 1.309, 11.252], [5.768, 12.118, 0.229], [3.442, 9.152, 0.849], [12.208, 13.478, 4.582], [4.1, 0.597, 13.311], [0.242, 4.529, 6.625], [0.508, 10.724, 12.554], [0.646, 0.906, 14.3], [3.556, 3.59, 1.645], [11.895, 0.831, 1.969], [10.359, 11.713, 7.427], [13.053, 5.99, 3.641], [7.191, 3.494, 3.417], [3.476, 12.045, 3.511], [3.753, 8.677, 5.879], [6.672, 9.924, 3.393], [13.06, 1.115, 11.735], [9.229, 12.713, 3.278], [3.733, 4.751, 9.135], [8.166, 12.409, 10.969], [0.186, 10.698, 5.315], [9.483, 5.86, 8.884], [13.784, 10.165, 0.136], [6.721, 9.447, 12.84], [4.144, 0.236, 11.006], [9.089, 0.563, 5.481], [7.387, 6.916, 5.699], [12.905, 2.18, 9.687], [11.369, 9.763, 3.039], [3.653, 1.519, 8.252], [0.721, 6.126, 8.263], [2.443, 3.764, 12.478], [12.059, 11.835, 10.995], [2.43, 9.232, 12.449], [0.121, 11.905, 1.738], [13.062, 9.285, 9.254], [5.119, 7.757, 12.316], [4.191, 12.232, 11.068], [9.492, 5.297, 0.54], [3.973, 4.687, 5.625], [2.181, 8.725, 10.089], [2.468, 5.918, 13.54], [0.938, 13.994, 9.348], [2.013, 8.445, 2.581], [10.23, 11.218, 1.621], [0.8, 5.501, 4.571], [5.431, 6.604, 2.536], [11.389, 8.616, 13.617], [3.099, 12.031, 7.292], [13.489, 13.083, 8.202], [8.46, 14.21, 1.711], [8.067, 4.764, 10.395], [7.044, 2.761, 0.179], [1.281, 0.534, 5.341], [0.811, 1.986, 9.008], [6.135, 13.947, 1.676], [9.817, 3.569, 11.481], [0.924, 1.055, 2.306], [7.317, 5.096, 14.096], [3.225, 1.38, 2.366], [12.973, 6.923, 9.031], [13.783, 6.417, 11.827], [6.706, 11.352, 5.444], [10.646, 4.127, 7.793], [10.929, 7.855, 6.58], [2.171, 13.607, 13.822], [12.619, 4.234, 2.22], [12.481, 2.841, 13.247], [5.336, 6.353, 8.716], [10.812, 1.727, 0.076], [9.492, 8.852, 10.238], [10.151, 4.478, 5.54], [9.472, 6.799, 2.393], [9.191, 8.478, 5.165], [7.046, 2.785, 7.49], [9.97, 0.676, 9.074], [5.137, 0.658, 5.086], [11.587, 6.529, 12.529], [6.975, 12.838, 7.955], [4.386, 3.853, 11.252], [5.945, 9.712, 8.828], [0.265, 6.032, 14.121], [11.537, 2.541, 3.568]]}}, "structure_relaxed_by_dft": {"cubic_cell_side_angstrom": 14.43, "positions_angstrom": {"Ga": [[14.201, 13.226, 6.054], [10.615, 10.216, 12.055], [7.044, 0.431, 6.659], [4.433, 8.268, 10.041], [13.006, 11.472, 3.737], [1.566, 10.651, 3.438], [10.843, 9.659, 8.301], [4.987, 12.172, 8.94], [4.846, 10.818, 2.018], [10.283, 12.755, 9.776], [7.452, 10.106, 10.693], [4.406, 10.945, 5.625], [5.589, 8.023, 4.496], [3.246, 14.355, 6.576], [4.843, 2.636, 6.563], [8.411, 2.796, 5.373], [7.598, 5.765, 3.359], [4.819, 4.325, 3.504]], "Se": [[7.207, 1.559, 11.857], [8.863, 11.517, 13.166], [9.743, 1.35, 11.526], [5.714, 12.177, 0.276], [3.417, 9.187, 0.909], [12.268, 13.511, 4.636], [3.985, 0.709, 13.66], [0.227, 4.725, 6.742], [0.455, 10.783, 12.679], [0.599, 0.652, 14.335], [3.662, 3.503, 1.604], [12.069, 0.755, 1.978], [10.394, 11.853, 7.57], [13.022, 6.022, 3.663], [7.164, 3.381, 3.321], [3.498, 12.078, 3.601], [3.824, 8.653, 5.895], [6.717, 9.941, 3.419], [13.088, 1.323, 11.684], [9.411, 12.764, 3.063], [3.886, 4.662, 9.264], [8.098, 12.436, 11.064], [0.199, 10.743, 5.446], [9.705, 5.808, 8.785], [13.799, 10.19, 0.191], [6.659, 9.451, 12.886], [4.195, 0.427, 11.324], [9.092, 0.511, 5.459], [7.485, 6.827, 5.614], [13.194, 2.669, 9.795], [11.397, 9.833, 3.063], [3.807, 1.394, 8.367], [0.789, 6.331, 8.338], [2.23, 4.043, 12.491], [11.997, 11.991, 11.252], [2.2, 9.058, 12.475], [0.158, 11.871, 1.811], [13.08, 9.471, 9.248], [4.989, 7.818, 12.356], [4.233, 12.488, 11.18], [9.278, 5.109, 0.288], [3.894, 4.568, 5.638], [2.154, 9.066, 10.102], [2.4, 6.032, 13.84], [0.951, 14.226, 9.412], [2.067, 8.452, 2.681], [10.508, 11.306, 1.471], [0.704, 5.604, 4.608], [5.381, 6.55, 2.568], [11.327, 8.618, 13.715], [3.142, 12.048, 7.389], [13.515, 13.283, 8.38], [8.527, 14.311, 1.569], [8.38, 4.706, 10.411], [6.922, 2.488, 13.965], [1.26, 0.516, 5.47], [0.944, 2.127, 8.95], [6.232, 13.983, 1.721], [10.112, 3.776, 11.653], [0.863, 1.112, 2.251], [7.099, 4.857, 13.777], [3.161, 1.335, 2.386], [13.119, 7.126, 9.182], [13.878, 6.572, 11.91], [6.759, 11.348, 5.444], [10.813, 4.109, 7.613], [10.998, 7.959, 6.565], [2.305, 13.54, 14.071], [12.582, 4.226, 2.277], [12.789, 2.939, 13.434], [5.345, 6.407, 8.853], [11.05, 1.891, 0.149], [9.507, 8.875, 10.292], [10.178, 4.425, 5.375], [9.277, 6.731, 2.005], [9.264, 8.426, 5.086], [7.093, 2.812, 7.455], [9.979, 0.738, 9.297], [5.133, 0.596, 5.129], [11.653, 6.589, 12.552], [7.047, 12.941, 8.054], [4.28, 3.824, 11.463], [5.898, 9.829, 8.89], [0.16, 6.154, 14.277], [11.604, 2.462, 3.617]]}}, "run_times": ["melt and quench on a learned NEP in LAMMPS, and an anneal on PET-MAD-S 1.6, 6 runs (97 to 104 atoms): 668 to 908 s each on 4 vCPUs (AMD EPYC, Intel Xeon).", "r²SCAN+rVV10 relaxation in VASP, 6 runs (97 to 104 atoms): 667 to 1,477 s each on 16 vCPUs (AMD EPYC, Intel Xeon).", "a step, with no result, 4 runs: 65 to 118 s each on 16 vCPUs (AMD EPYC, Intel Xeon).", "r²SCAN+rVV10 elastic constants in VASP, 6 runs (97 to 104 atoms): 790 to 1,356 s each on 16 vCPUs (AMD EPYC, Intel Xeon).", "HSE06 levels in VASP, 4 runs (97 to 104 atoms): 353 to 1,090 s each on 16 vCPUs (AMD EPYC, Intel Xeon).", "r²SCAN optical spectrum in VASP, 4 runs (97 to 104 atoms): 524 to 682 s each on 16 vCPUs (AMD EPYC, Intel Xeon)."]}